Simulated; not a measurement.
{"formula": "Ca6Sb2AsP", "space_group": "P2_1/c", "property": "point defect", "of": {"defect": "interstitial H"}, "method": {"name": "HSE06 supercell at one k-point, with the atoms held where r²SCAN+rVV10 left them after a search in PBEsol, and corrected for its size", "program": "VASP 6.6.1, with our DFT code for the band gap and the permittivities, and pydefect 0.10.1 for the correction", "known_error": "Hydrogen's levels were 0.09 eV from measured ones on average in eight semiconductors."}, "notes": ["Charges from +1 to −1 were calculated, in a supercell of 60 atoms whose images lie 10.8 Å apart. There, at one mean-value k-point, away from Γ, VASP relaxed 13 defect structures with PBEsol, and then, with r²SCAN+rVV10, the best at each charge that the defect held. A relaxation stops, often at its first step in the second functional, once it is predicted to gain under 4 meV more in the first or 8 meV in the second, and that gain is counted. One that runs out of steps may have up to 50 meV left. The size correction (after Kumagai and Oba) uses a static permittivity of 16 to 28 by axis.", "Only its likeliest places were calculated, so a lower one may have been missed. Only the nearest neighbours are listed, so longer bonds may be left out.", "The remaining notes are on the crystal's structure and ground state.", "The gap in r²SCAN+rVV10 is typically 20 to 30% too narrow, by our tests."], "structure": {"cell": {"a": 7.446, "b": 7.862, "c": 12.933, "beta": 125.13}, "sites": [["Ca", "4e", 0.1357, 0.1926, 0.4413], ["Ca", "4e", 0.251, 0.6976, 0.4402], ["Ca", "4e", 0.3712, 0.0525, 0.2526], ["Sb", "4e", 0.2296, 0.0696, 0.7498], ["As", "2a", 0, 0, 0], ["P", "2d", 0.5, 0, 0.5]], "relaxed_in": "r²SCAN+rVV10", "starting_structure": "a calculated one from the Alexandria database"}, "values": {"host_band_gap_eV": 1.69, "stable_charges": [1, -1], "transition_levels": [{"charges": "+1/-1", "above_valence_band_eV": 0.64, "below_conduction_band_eV": 1.05}]}, "ground_state": {"method": "r²SCAN+rVV10", "program": "our DFT code", "energy_above_hull_meV_per_atom": 13, "magnetic_order": "none"}, "notes_on_the_results": {"notes": ["VASP then ran HSE06 on four of the defect's structures and on the perfect cell, with the atoms held. Those are the states that were stable in r²SCAN or might become so, and the hybrid hasn't tested any other charge. The valence-band top is the perfect cell's highest level, moved by r²SCAN's step from its k-point to the true top, and the gap of 1.7 eV is HSE06's by our DFT code. These values leave out spin–orbit coupling, which narrows the ground state's gap by 0.07 eV.", "As the Fermi level rises through the gap, the defect's charge goes from +1 to −1. (+1/−1) lies 0.64 eV above the valence-band top and 1.05 eV below the conduction-band bottom. It takes more than one electron at once (negative U), and there the charge 0 lies 0.38 eV higher.", "Counting from the valence-band top, the study from r²SCAN+rVV10's energies, in the same gap, has (+1/−1) at 0.54 eV.", "At a charge of +1, it has 1 P at 1.47 Å. At a charge of −1, it has 4 Ca at 2.27 to 2.39 Å."]}, "run_times": {"this_property": ["Our DFT code, r²SCAN single point (20 atoms, 18 k-points): 20 s on 4 vCPUs (AMD EPYC).", "Our DFT code, r²SCAN single point (20 atoms, 72 k-points): 15 s on 16 vCPUs (AMD EPYC).", "Our DFT code, r²SCAN single point with band energies (20 atoms, 18 k-points, bands at 53 k-points): 15 s on 16 vCPUs (AMD EPYC).", "Our DFT code, r²SCAN single point with band energies (20 atoms, 18 k-points, bands at 5 k-points): 20 s on 4 vCPUs (AMD EPYC).", "Our DFT code, HSE06 single point (20 atoms, 24 k-points): 3.8 min on 32 vCPUs (AMD EPYC).", "Our DFT code, r²SCAN single point with band energies (20 atoms, 36 k-points, bands at 4 k-points): 11 s on 16 vCPUs (AMD EPYC).", "Our DFT code, r²SCAN DFPT Γ-point phonons, permittivity and Born charges with their ground state (20 atoms, 36 k-points, further k-points of its own for the field's response): 3.1 min on 16 vCPUs (Intel Xeon).", "pydefect, finite-size charge corrections, 21 runs: 2 to 6 s each on 4 vCPUs (AMD EPYC), summing to 68 s.", "Its runs, timed or not, include those on the perfect crystal, and the semilocal search for the defect's structures."]}}